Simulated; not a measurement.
{"formula": "Y2ScIn9", "space_group": "P4/mmm", "property": "relaxed structure and formation energy", "method": {"name": "r²SCAN", "program": "dft", "known_error": "On alloys and other crystals with few anions or none in our tests, it missed measured formation enthalpies by 0.05 eV per atom and volumes by 1.5% on average. Its competing phases and elements may have used any of our builds. Put on one zero, their energies agreed within 0.13 meV per atom in nine of ten, but about one magnetic run in fifty ended in another state."}, "notes": ["A learned potential took the relaxation's first steps, and DFT finished it. No distortion of lower symmetry was looked for, except any that an order of spins or orbitals brings, so the crystal may be unstable against one.", "The hull is built from a list of measured and predicted phases of these elements, in the same method. Most of those were relaxed by a learned potential and then loosely by DFT, which in a few left the potential's cell as it was.", "In our tests the cohesive energies of 22 transition metals missed by 0.4 eV per atom on average, and a compound carries its elements' errors in proportion.", "The states at the Fermi level are averaged over about 0.1 eV.", "A label such as In1 counts that element's sites, in the structure's order.", "The formation energy is relative to hcp Y (ferromagnetic in r²SCAN, unlike the real metal; the moments lower that metal by about 40 meV per Y atom), hcp Sc (ferromagnetic in r²SCAN, unlike the real metal; the moments lower that metal by about 40 meV per Sc atom) and tetragonal In.", "Our list of phases has no other structure of this formula, so none was compared."], "values": {"formation_energy_eV_per_atom": -0.483, "energy_above_hull_meV_per_atom": 2, "cohesive_energy_eV_per_atom": 3.3, "band_gap_eV": 0.0, "states_at_fermi_level_per_eV_per_atom": 0.47, "unenhanced_sommerfeld_coefficient_mJ_per_K2_per_mol_of_atoms": 1.1, "density_g_per_cm3": 7.26, "volume_Å3_per_atom": 23.96, "magnetic_order": "none", "dimensions_of_bonding": 3, "is_polar": false, "nearest_neighbours_Å": {"In–In": 3.17, "Sc–In": 3.17, "Y–In": 3.24}, "neighbours": {"Y": "12 In (4 at 3.24 and 8 at 3.27 Å) [cuboctahedron]", "Sc": "12 In (8 at 3.17 and 4 at 3.24 Å) [cuboctahedron]", "In1": "8 In at 3.17 Å and 4 Sc at 3.24 Å [cuboctahedron]", "In2": "8 In (4 at 3.24 and 4 at 3.25 Å) and 4 Y at 3.27 Å [cuboctahedron]", "In3": "4 Y at 3.24 Å and 8 In (4 at 3.25 and 4 at 3.28 Å) [cuboctahedron]", "In4": "2 Sc at 3.17 Å, 8 In (2 at 3.17, 4 at 3.24 and 2 at 3.28 Å) and 2 Y at 3.27 Å [cuboctahedron]"}, "lowest_mixture_of_other_formulas": [{"formula": "Y3ScIn12", "space_group": "P4/mmm", "share_of_atoms": 0.849, "formation_energy_eV_per_atom": -0.495, "structure_is_from": "Alexandria"}, {"formula": "YSc4In15", "space_group": "P4/mmm", "share_of_atoms": 0.151, "formation_energy_eV_per_atom": -0.421, "structure_is_by_analogy": true}], "energy_above_that_mixture_meV_per_atom": 2}, "structure": {"cell": {"a": 4.577, "c": 13.725}, "sites": [["Y", "2g", 0, 0, 0.3298], ["Sc", "1a", 0, 0, 0], ["In", "1c", 0.5, 0.5, 0], ["In", "2e", 0, 0.5, 0.5], ["In", "2h", 0.5, 0.5, 0.3314], ["In", "4i", 0, 0.5, 0.1601]], "relaxed_in": "r²SCAN", "before_relaxation": {"source": "a calculated one from the Alexandria database", "space_group": "P4/mmm", "cell": {"a": 4.609, "c": 13.801}, "sites": [["Y", "2g", 0, 0, 0.3305], ["Sc", "1a", 0, 0, 0], ["In", "1c", 0.5, 0.5, 0], ["In", "2e", 0, 0.5, 0.5], ["In", "2h", 0.5, 0.5, 0.3317], ["In", "4i", 0, 0.5, 0.1607]]}}, "notes_on_the_results": {"notes": ["The relaxed crystal is itself among the listed phases, one from Alexandria.", "No moments survive from a start with parallel spins."]}, "run_times": {"relaxation_and_ground_state": ["The learned potential PET-MAD, first guess at the structure, which DFT may not use (12 atoms): 12 s on 4 vCPUs (Intel Xeon).", "r²SCAN single point, 4 runs (12 atoms): from 11 s (128 k-points, light settings) to 23 s (324 k-points) on 4 vCPUs (AMD EPYC), summing to 65 s.", "r²SCAN relaxation (12 atoms, 128 k-points, 4 steps): 10 s on 16 vCPUs (AMD EPYC).", "r²SCAN single point with band energies (12 atoms, 144 k-points, bands at 102 k-points): 13 s on 16 vCPUs (AMD EPYC).", "Together these used 11 vCPU-minutes."]}}